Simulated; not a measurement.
{"formula": "LaMg3Ga2", "space_group": "C2/m", "property": "relaxed structure and formation energy", "method": {"name": "r²SCAN", "program": "dft", "known_error": "On alloys and other crystals with few anions or none in our tests, it missed measured formation enthalpies by 0.05 eV per atom and volumes by 1.5% on average. Its competing phases and elements may have used any of our builds. Put on one zero, their energies agreed within 0.13 meV per atom in nine of ten, but about one magnetic run in fifty ended in another state."}, "notes": ["A learned potential took the relaxation's first steps, and DFT finished it. No distortion of lower symmetry was looked for, except any that an order of spins or orbitals brings, so the crystal may be unstable against one.", "The hull is built from a list of measured and predicted phases of these elements, in the same method. Most of those were relaxed by a learned potential and then loosely by DFT, which in a few left the potential's cell as it was.", "The states at the Fermi level are averaged over about 0.1 eV.", "A label such as Mg1 counts that element's sites, in the structure's order.", "The formation energy is relative to double hcp La, hcp Mg and α-Ga.", "Our list of phases has no other structure of this formula, so none was compared."], "values": {"formation_energy_eV_per_atom": -0.411, "energy_above_hull_meV_per_atom": 25, "cohesive_energy_eV_per_atom": 2.87, "band_gap_eV": 0.0, "states_at_fermi_level_per_eV_per_atom": 0.33, "unenhanced_sommerfeld_coefficient_mJ_per_K2_per_mol_of_atoms": 0.78, "density_g_per_cm3": 4.24, "volume_Å3_per_atom": 22.93, "magnetic_order": "none", "dimensions_of_bonding": 3, "is_polar": false, "nearest_neighbours_Å": {"Ga–Ga": 2.43, "Mg–Ga": 2.69, "La–Ga": 3.26}, "neighbours": {"La": "7 Ga at 3.26 to 3.44 Å and 8 Mg at 3.58 to 3.72 Å", "Mg1": "3 Ga (2 at 2.76 and 1 at 2.87 Å), 7 Mg at 3.08 to 3.35 Å and 2 La at 3.58 and 3.61 Å", "Mg2": "4 Ga (1 at 2.75, 1 at 2.80 and 2 at 3.06 Å), 5 Mg (1 at 2.96, 2 at 2.97 and 2 at 3.09 Å) and 3 La at 3.71 Å", "Mg3": "3 Ga (1 at 2.69 and 2 at 2.75 Å), 6 Mg at 2.96 to 3.52 Å and 3 La (2 at 3.58 and 1 at 3.72 Å)", "Ga1": "6 Mg at 2.75 to 3.06 Å and 3 La (2 at 3.26 and 1 at 3.44 Å)", "Ga2": "1 Ga at 2.43 Å, 4 Mg (1 at 2.69, 1 at 2.75 and 2 at 2.76 Å) and 4 La (2 at 3.36 and 2 at 3.41 Å)"}, "lowest_mixture_of_other_formulas": [{"formula": "LaMg2Ga2", "space_group": "I4/mmm", "share_of_atoms": 0.833, "formation_energy_eV_per_atom": -0.523, "structure_is_from": "OQMD"}, {"formula": "Mg", "share_of_atoms": 0.167}], "energy_above_that_mixture_meV_per_atom": 25}, "structure": {"cell": {"a": 16.501, "b": 4.488, "c": 8.307, "beta": 116.56}, "sites": [["La", "4i", 0.1465, 0, 0.0683], ["Mg", "4i", 0.0427, 0, 0.3691], ["Mg", "4i", 0.3157, 0, 0.5493], ["Mg", "4i", 0.3983, 0, 0.2985], ["Ga", "4i", 0.2, 0, 0.7128], ["Ga", "4i", 0.4834, 0, 0.842]], "relaxed_in": "r²SCAN", "before_relaxation": {"source": "a calculated one from the Alexandria database", "space_group": "C2/m", "cell": {"a": 16.644, "b": 4.514, "c": 8.296, "beta": 116.93}, "sites": [["La", "4i", 0.1445, 0, 0.0674], ["Mg", "4i", 0.0441, 0, 0.3719], ["Mg", "4i", 0.3143, 0, 0.5462], ["Mg", "4i", 0.3952, 0, 0.2912], ["Ga", "4i", 0.204, 0, 0.7216], ["Ga", "4i", 0.4826, 0, 0.8392]]}}, "notes_on_the_results": {"notes": ["The relaxed crystal is itself among the listed phases, one from Alexandria.", "No lower state came from starting with parallel or opposed spins."]}, "run_times": {"relaxation_and_ground_state": ["The learned potential PET-MAD, first guess at the structure, which DFT may not use (12 atoms): 11 s on 4 vCPUs (Intel Xeon).", "r²SCAN single point, 11 runs: from 9 s (12 atoms, 128 k-points, light settings) to 2.0 min (24 atoms, 64 k-points, spin-polarised, light settings) on 4 vCPUs, summing to 9.9 min.", "r²SCAN relaxation, 2 runs (12 atoms): 34 s (144 k-points, 5 steps) and 63 s (384 k-points, 4 steps) on 4 vCPUs (Intel Xeon).", "r²SCAN single point with band energies (12 atoms, 200 k-points, bands at 239 k-points): 35 s on 4 vCPUs (AMD EPYC 9R45).", "Together these used 49 vCPU-minutes."]}}